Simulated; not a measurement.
{"formula": "MgF2", "space_group": "Pbcn", "property": "point defect", "of": {"defect": "Mg vacancy"}, "method": {"name": "r²SCAN supercell at one k-point, searched from several starting structures in PBEsol, corrected for its size, and set against HSE06's band edges", "program": "VASP 6.6.1, with our DFT code for the band edges and the permittivity, and pydefect 0.10.1 for the correction", "known_error": "This sort of defect wasn't checked systematically, but donors' levels deeper than 0.1 eV were 0.4 eV from measured ones on average, and anion vacancies' 0.6 eV; formation energies were 0.5 eV off for Schottky and Frenkel pairs, nearly all in halides, and a like calculation of neutral oxygen vacancies was 0.8 eV off."}, "notes": ["Charges from +2 to −2 were calculated, in a supercell of 96 atoms whose images lie 10.7 Å apart. There, at one mean-value k-point, away from Γ, VASP relaxed 41 defect structures with PBEsol, and then, with r²SCAN, the best at each charge that the defect held. A relaxation stops, often at its first step in the second functional, once it is predicted to gain under 4 meV more in the first or 8 meV in the second, and that gain is counted. One that runs out of steps may have up to 50 meV left. The size correction (after Kumagai and Oba) uses a static permittivity of 5.3 to 5.5 by axis.", "Each charge's spin was chosen at a k-point that splits degenerate levels, and in PBEsol unless another came close there, so a higher one may be the true one.", "The remaining notes are on the crystal's structure and ground state.", "The gap of a halide in r²SCAN is typically 25 to 35% too narrow, by our tests."], "caution": "Some of these results are doubtful; see the notes after them.", "structure": {"cell": {"a": 4.582, "b": 5.554, "c": 5.045}, "sites": [["Mg", "4c", 0, 0.1565, 0.25], ["F", "8d", 0.2297, 0.1151, 0.5822]], "relaxed_in": "r²SCAN", "starting_structure": "a calculated one from the Materials Cloud three-dimensional crystals database, as copied in the data set Massive Atomic Diversity"}, "values": {"stable_charges": null, "transition_levels": null, "formation_energy_with_fermi_level_at_valence_band_top_eV": null, "formation_energy_with_fermi_level_in_mid_gap_eV": null}, "ground_state": {"method": "r²SCAN", "program": "our DFT code", "energy_above_hull_meV_per_atom": 7, "magnetic_order": "none"}, "notes_on_the_results": {"notes": ["The band edges are HSE06's, by our DFT code, 9.7 eV apart. Aligned by the mean electrostatic potential, HSE06's valence-band top lies 1.11 eV below r²SCAN's, and its conduction-band bottom 0.31 eV above r²SCAN's, whose gap is 8.25 eV with the supercell's settings. Unless it is said below, a deep level stays put while those edges move, so its depth changes by that edge's shift.", "The defect's levels aren't settled, since at a charge of +1 and 0 a run didn't finish or didn't settle.", "The study goes on without counting those runs of the defect, so none of the numbers below is settled. As the Fermi level rises through the gap, the defect's charge goes from +1 to −1, then −2. (+1/−1) isn't settled: it comes out 0.85 eV above the valence-band top and 8.81 eV below the conduction-band bottom, but would move towards the trapped hole's level by as much as that one is too deep, divided by its change of charge. The crossing (+1/−2) doesn't depend on that, and lies 2.04 eV above the valence-band top. (−1/−2) lies 4.42 eV above the valence-band top and 5.24 eV below the conduction-band bottom: its hole traps itself on a single F (one with 2 Mg neighbours). That comes from the closed shell's own orbital, counted from the band edge, which avoids the self-interaction that spreads such a carrier. This level moves with that edge, so HSE06's shift is no part of its depth.", "At a charge of −2, its 6 nearest F (at first 1.96 to 2.02 Å away) move about 0.2 Å outwards. At a charge of +1, with three unpaired electrons and 77% of the atoms' spin on six F, its 6 nearest F (at first 1.96 to 2.02 Å away) move by up to 0.2 Å outwards and 0.1 Å inwards. At a charge of −1 the defect has the trapped hole. 95% of its orbital is on one F. The F's 2 bonds to Mg, of 1.89 Å, lengthen by between 0.34 and 0.40 Å. The angle between those two bonds closes from 105° to 94°.", "Formation energy, not settled: 0.35 eV with the Fermi level in mid-gap (3.90 eV at the valence-band top and −9.31 eV at the conduction-band bottom), under the conditions of growth that favour the defect most, with a chemical potential, counted from the element at 0 K, of −9.30 eV for Mg, in equilibrium with F₂ gas at 1000 K and 1 bar. Under the conditions that favour it least, it costs 9.30 eV more. Where the energy is below zero, the defect would form until it had moved the Fermi level.", "At a charge of −1 the defect can capture an electron from the conduction-band bottom, which frees 5.24 eV. Its luminescence isn't settled, since its levels aren't, so these numbers are only for information. The atoms then move, by 2.6 amu^½ Å in mass-weighted distance, and give 2.26 eV to phonons, so the emission peaks at 2.99 eV. Of that relaxation, 0.66 eV is the correction for the cell's size, mostly for the ions' polarisation beyond it. The motion and its forces are only those within the cell. By the forces that set off that motion, the phonons' mean energy is 49 meV, and so the Huang–Rhys factor is 46. That makes the band 0.78 eV wide at half its height in the cold, and 0.91 eV at 300 K. The two states' parabolas cross 0.99 eV up, which is the classical barrier to capture without light. Any error in HSE06's gap passes into these energies.", "At a charge of +1 and 0 at least one starting structure didn't settle, or rearranged the whole cell, and is left out. At a charge of 0 or above, the vacancy's holes can bond the anions around it in many ways. So further starting structures brought those anions together, or moved one towards the empty site. The most promising new structures, if any, were also relaxed in r²SCAN, and count where it finds them clearly lower. A still lower one isn't ruled out.", "The remaining notes are on the crystal's structure and ground state.", "The crystal lies 7 meV per atom above another structure of this formula, one from the Materials Project in space group P4_2/mnm."]}, "run_times": {"this_property": ["Our DFT code, r²SCAN single point (12 atoms, 72 k-points): 3 s on 4 vCPUs (AMD EPYC 9R05).", "Our DFT code, HSE06 single point with band energies (12 atoms, 54 k-points, bands at 1 k-point): 17 s on 16 vCPUs (AMD EPYC).", "Our DFT code, r²SCAN single point with band energies (12 atoms, 192 k-points, bands at 4 k-points): 9 s on 4 vCPUs (AMD EPYC).", "Our DFT code, r²SCAN DFPT Γ-point phonons, permittivity and Born charges with their ground state (12 atoms, 72 k-points, further k-points of its own for the field's response): 13 s on 16 vCPUs (AMD EPYC).", "pydefect, finite-size charge corrections, 40 runs: 1 to 4 s each on 4 vCPUs, summing to 1.7 min.", "Its runs, timed or not, include those on the perfect crystal, and any on an element, but not those behind its hull of competing phases."]}}